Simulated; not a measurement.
{"formula": "La2MgTiO6", "space_group": "P2_1/c", "property": "point defect", "of": {"defect": "La vacancy"}, "method": {"name": "HSE06 supercell at one k-point, with the atoms held where r²SCAN left them after a search in PBEsol, and corrected for its size", "program": "VASP 6.6.1, with our DFT code for the band gap and the permittivities, and pydefect 0.10.1 for the correction", "known_error": "This sort of defect wasn't checked systematically, but donors' levels deeper than 0.1 eV were 0.3 eV from measured ones on average, and anion vacancies' 0.5 eV; it binds localised holes less deeply than our study in r²SCAN, by up to 2 eV in the widest gaps."}, "notes": ["Charges from +3 to −3 were calculated, in a supercell of 80 atoms whose images lie 11.1 Å apart. There, at one mean-value k-point, away from Γ, VASP relaxed 61 defect structures with PBEsol, and then, with r²SCAN, the best at each charge that the defect held. A relaxation stops, often at its first step in the second functional, once it is predicted to gain under 4 meV more in the first or 8 meV in the second, and that gain is counted. One that runs out of steps may have up to 50 meV left. The size correction (after Kumagai and Oba) uses a static permittivity of 30 to 33 by axis.", "Only the nearest neighbours are listed, so longer bonds may be left out.", "The remaining notes are on the crystal's structure and ground state.", "In a wide-gap oxide of Ti, V, Nb, Ta, Mo or W, the gap in r²SCAN is typically 0 to 15% below the measured edge of absorption, by our tests."], "caution": "Some of these results are doubtful; see the notes after them.", "structure": {"cell": {"a": 5.559, "b": 5.587, "c": 9.624, "beta": 125.19}, "sites": [["La", "4e", 0.2562, 0.032, 0.7495], ["Mg", "2a", 0, 0, 0], ["Ti", "2d", 0.5, 0, 0.5], ["O", "4e", 0.1795, 0.0172, 0.257], ["O", "4e", 0.2635, 0.7087, 0.0404], ["O", "4e", 0.3341, 0.2212, 0.0421]], "relaxed_in": "r²SCAN", "starting_structure": "a measured one from the Crystallography Open Database"}, "values": {"host_band_gap_eV": 4.94, "stable_charges": [3, 2, 1, -3], "further_charges_may_be_stable": true, "transition_levels": [{"charges": "+3/+2", "above_valence_band_eV": 0.13, "below_conduction_band_eV": 4.81}, {"charges": "+2/+1", "above_valence_band_eV": 0.84, "below_conduction_band_eV": 4.1}, {"charges": "+1/-3", "above_valence_band_eV": 1.22, "below_conduction_band_eV": 3.72}]}, "ground_state": {"method": "r²SCAN", "program": "our DFT code", "energy_above_hull_meV_per_atom": 0, "magnetic_order": "none"}, "notes_on_the_results": {"notes": ["VASP then ran HSE06 on seven of the defect's structures and on the perfect cell, with the atoms held. Those are the states that were stable in r²SCAN or might become so, and the hybrid hasn't tested any other charge. The valence-band top is the perfect cell's highest level, moved by r²SCAN's step from its k-point to the true top, and the gap of 4.9 eV is HSE06's by our DFT code.", "As the Fermi level rises through the gap, the defect's charge goes from +3 to +2, then +1, then −3. (+3/+2) lies 0.13 eV above the valence-band top and 4.81 eV below the conduction-band bottom. (+2/+1) lies 0.84 eV above the valence-band top and 4.10 eV below the conduction-band bottom. (+1/−3) lies 1.22 eV above the valence-band top and 3.72 eV below the conduction-band bottom. It takes more than one electron at once (negative U), and there the charge 0 lies 0.23 eV higher, −1 lies 0.32 eV higher and −2 lies 0.16 eV higher.", "Counting from the valence-band top, the study from r²SCAN's energies, in the same gap, has (+2/+1) at 0.95 eV; (+1/−2) at 1.08 eV; (−2/−3) at 1.24 eV. That study's energy at a charge of −2 isn't plain r²SCAN's, whose self-interaction tends to spread a carrier. The trapped hole's energy is taken from its orbital, as calculated in the same structure without that carrier.", "At a charge of −3, its 8 nearest O (at first 2.40 to 2.80 Å away) move about 0.15 Å outwards. At a charge of +1, one O atom nearby moves 3.0 Å, into the empty site, and then has 2 O at 1.47 Å. At a charge of +2, with one unpaired electron and 89% of the atoms' spin on three O, one O atom nearby moves 3.0 Å, into the empty site, and then has 2 O at 1.38 Å. At a charge of +3, one O atom nearby moves 3.0 Å, into the empty site, and then has 2 O at 1.47 Å, and 5 atoms have between them formed 3 O–O bonds of 1.46 to 1.50 Å.", "At a charge of +2, HSE06 leaves a force of 1.6 eV/Å, net of any in the perfect cell, on an atom, so that state might gain up to some tenths of an eV by relaxing. With self-interaction taken out, the study in r²SCAN traps a hole 1.24 eV from the valence-band top, at a charge of −2. Methods can differ by half an eV or more on such a carrier, even on one structure.", "At a charge of −1 or above, the vacancy's holes can bond the anions around it in many ways. So further starting structures brought those anions together, or moved one towards the empty site. The most promising new structures, if any, were also relaxed in r²SCAN, and count where it finds them clearly lower. A still lower one isn't ruled out. That near the valence-band top, and at so high a charge, (+3/+2) may not lie in the gap at all, given the error of the correction for the cell's size.", "The study in r²SCAN has these doubts, which the hybrid hasn't tested. With the Fermi level at the valence-band top, Mg on La's site and a distant vacancy of Mg together cost 0.5 eV less, so there this vacancy may turn into such a pair.", "In the study in r²SCAN, the last hole at a charge of +3 is bound hardly more deeply, if at all, than one that traps itself in the perfect crystal, which gains 0.38 eV with its self-interaction avoided. So it may belong or pass to the host, and that charge may not be stable. In such a compound of Ti, HSE06's gap may be too wide as well as too narrow, and the levels' depths err with it."]}, "run_times": {"this_property": ["Our DFT code, r²SCAN single point (20 atoms, 36 k-points): 18 s on 4 vCPUs (AMD EPYC).", "Our DFT code, HSE06 single point with band energies (20 atoms, 24 k-points, bands at 3 k-points): 62 s on 16 vCPUs (AMD EPYC).", "Our DFT code, r²SCAN single point with band energies (20 atoms, 72 k-points, bands at 4 k-points): 31 s on 4 vCPUs (AMD EPYC).", "Our DFT code, r²SCAN DFPT Γ-point phonons, permittivity and Born charges with their ground state (20 atoms, 36 k-points, further k-points of its own for the field's response): 52 s on 16 vCPUs (AMD EPYC).", "pydefect, finite-size charge corrections, 81 runs: 2 to 4 s each on 4 vCPUs (AMD EPYC), summing to 3.8 min.", "Its runs, timed or not, include those on the perfect crystal, and the semilocal search for the defect's structures."]}}